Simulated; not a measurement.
{"formula": "Y2MnGa8", "space_group": "P4/mmm", "property": "magnetic moments under pressure", "method": {"name": "r²SCAN, from cells of slightly less and more volume with the shape and atoms relaxed, at 0 K", "program": "dft", "known_error": "In our tests of r²SCAN on three strongly magnetic metals, the net moment's fall with pressure was within 12% of the measured one in two of them, but three times too small in YFe₂, and in 29 crystals whose d ln m/d ln V was 1 or more, another meta-GGA found no magnetic order in half, and typically differed by a factor of two in the rest."}, "notes": ["The remaining notes are on the crystal's structure and ground state.", "r²SCAN can give a metal moments that are too large, or that the real one lacks, and can choose the wrong order."], "structure": {"cell": {"a": 4.277, "c": 11.111}, "sites": [["Y", "2g", 0, 0, 0.3092], ["Mn", "1a", 0, 0, 0], ["Ga", "2e", 0, 0.5, 0.5], ["Ga", "2h", 0.5, 0.5, 0.3062], ["Ga", "4i", 0, 0.5, 0.1198]], "relaxed_in": "r²SCAN", "starting_structure": "a calculated one, made by putting other elements into a structure from the Materials Project or the Crystallography Open Database and relaxing it with the learned potential PET-OMat"}, "values": {"log_moment_slope_with_log_volume": 1.09, "hydrostatic_bulk_modulus_GPa": 72.5}, "ground_state": {"method": "r²SCAN", "program": "dft", "energy_above_hull_meV_per_atom": 47, "magnetic_order": "antiferromagnetic"}, "notes_on_the_results": {"notes": ["With 2% less and more volume (steps of 0.02 in ln V), and the shape and atoms relaxed, in the same magnetic order, the pressure changes by +1.52 and −1.38 GPa, which is a bulk modulus of 72.5 GPa. Each 1% of volume changes a by 0.38% and c by 0.24%.", "The integral of the spin density's size, which is 0.36 μB per atom, changes by −2.23% when squeezed and by +2.13% when stretched, so d ln m/d ln V is 1.09."]}, "run_times": {"this_property": ["r²SCAN relaxation in a fixed cell, 5 runs (22 atoms, 243 k-points, spin-polarised): from 21 s to 27 s (both of those: 3 steps) on 16 vCPUs (AMD EPYC), summing to 1.9 min."]}}